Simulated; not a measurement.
{"formula": "Cs2SrCdSb2", "space_group": "Pmc2_1", "property": "effective masses", "method": {"name": "r²SCAN+rVV10 without spin–orbit coupling or phonons, as the bare bands' conductivity masses, averaged over each edge's carriers at 300 K", "program": "The DFT code and BoltzTraP2 26.3.1", "known_error": "In our tests against HSE06 with spin–orbit coupling, r²SCAN's mean masses were 8% off for the electrons of 12 semiconductors and 13% off for the holes of nine, which were mostly too light."}, "notes": ["A carrier's mass is the harmonic mean over directions.", "The distance to the next band is the least at one k-point, among the states within 0.1 eV of the edge.", "Spin–orbit coupling on its heavy atoms can change the masses markedly.", "The remaining notes are on the crystal's structure and ground state.", "Without spin–orbit coupling, a narrow gap in r²SCAN+rVV10 of a compound of Sb, Te, Hg or Tl can be too wide as well as too narrow.", "With spin–orbit coupling a gap in r²SCAN+rVV10 is usually too narrow, so it needn't be nearer the real one than the gap without."], "values": {"electron_mass_mₑ": 0.29, "electron_masses_by_direction_mₑ": {"along a": 0.15, "along c": 0.46, "along b": 0.67}, "electron_density_of_states_mass_mₑ": 0.32, "effective_density_of_conduction_states_at_300_K_per_cm3": 4.5e+18, "conduction_bottom_at": "Γ", "distance_to_the_next_conduction_band_eV": 0.7, "hole_mass_mₑ": 0.52, "hole_masses_by_direction_mₑ": {"along c": 0.24, "along a": 0.99, "along b": 1.5}, "hole_density_of_states_mass_mₑ": 0.65, "effective_density_of_valence_states_at_300_K_per_cm3": 1.3e+19, "valence_top_at": "Γ", "distance_to_the_next_valence_band_eV": 0.02}, "structure": {"cell": {"a": 5.084, "b": 10.579, "c": 8.264}, "sites": [["Cs", "2a", 0, 0.1597, 0], ["Cs", "2b", 0.5, 0.075, 0.3123], ["Sr", "2a", 0, 0.4639, 0.3233], ["Cd", "2b", 0.5, 0.3366, 0.6733], ["Sb", "2a", 0, 0.2138, 0.5735], ["Sb", "2b", 0.5, 0.3997, 0.0405]], "relaxed_in": "r²SCAN+rVV10", "starting_structure": "a calculated one, made by putting other elements into a structure from the Materials Project or the Crystallography Open Database and relaxing it with the learned potential PET-OMat"}, "ground_state": {"method": "r²SCAN+rVV10", "program": "dft", "energy_above_hull_meV_per_atom": 1, "magnetic_order": "none"}, "run_times": {"this_property": ["r²SCAN+rVV10 single point with band energies, 6 runs (12 atoms, 48 k-points): from 9 s (bands at 30 k-points) to 52 s (bands at 320 k-points) on 16 vCPUs, summing to 3.1 min.", "BoltzTraP2, band interpolation and Boltzmann transport (12 atoms, 6 bands, 538 irreducible k-points): 15 s on 4 vCPUs (AMD EPYC).", "Together these used 50 vCPU-minutes."]}}